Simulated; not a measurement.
{"what": "The passage of one Pd atom through graphene with no defect.", "series": ["Metals through graphene with no defect (the metal changes)", "Pd through graphene with no defect, under biaxial tension (the strain changes)", "Pd through openings in graphene (the opening changes)", "Pd through sheets with no defect (the sheet changes)"], "method": "Plane-wave PAW DFT in our DFT code, with a smooth cutoff about 390 eV, Gaussian smearing of 0.05 eV, a dipole correction and a search for lower electronic states at each minimum and top. Structures, and every value that names no other method, are from r²SCAN+rVV10 on a shifted 2×2 k-mesh, at its own lattice constant. The values of HSE06+rVV10, rev-vdW-DF2, RPBE are single points at those structures, and not their own minima or saddles. HSE06's rVV10 has our DFT code's own fitted damping. RPBE has no dispersion. Each value under energies includes the change that r²SCAN+rVV10 gave on a shifted 4×4 k-mesh. The periodic cell is neutral, with one guest, and the sheet free-standing, with no substrate, metal film or field. Energies are static, with no zero-point or thermal terms, and with collinear spin and no spin–orbit coupling.", "search": "The learned potential PET-MAD-S 1.6 proposed the structures: it dropped the atom on up to ten spots of each face (or of one, where they're alike) and put it at 16 random places in the sheet, all within 2.3 Å of the cell's middle, and relaxed 3 ways through, of which 2 had their minima relaxed in DFT. The minima and tops given here were then relaxed in r²SCAN+rVV10, with every atom free and the cell fixed, the tops by a climbing elastic band. The atom was also dropped on any of the usual sites that those lacked in r²SCAN+rVV10 itself. The path is the lowest over all those hops, which may be joined through copies by symmetry. Hops that looked far lower than the highest weren't climbed. No path was tried on which the atom stays behind in place of one of the sheet's, so a lower route may exist.", "lab_check": "The barriers are unchecked, as we found no measured one for a metal's passage through a known opening. Against related measurements, mostly on supported sheets or bulk crystals, r²SCAN+rVV10 missed two of our marks. Taking a top under the free atom's energy plus 0.3 eV as passable, it gave 4 of 5 reported outcomes (3 of them inferred with DFT's help), but not the only one that was blocked, Au at bilayer silica. For K on graphene it gave a binding 46% (0.46 eV) stronger, and a height just over 7% lower, than those on graphite, against marks of 25% and 7%. It met our marks on 6 bond lengths in graphene's holes (1.2% off on average; 4 are EXAFS fits of N-doped carbon powders) and on adatoms' sites and magnetism (5 of 6 right, but not Co's site).", "known_errors": "The search can miss a lower path or minimum. A second one, with other random starts and twice the effort, moved 5 of 58 random cases' barriers by over 0.1 eV: one down by 0.4 eV (53%), and four up by 8 to 14%. Another learned potential led DFT to a barrier over 0.1 eV lower in 2 of 27 (by 4 to 5%), and to such a deeper minimum in 1 of 28 (by 7% of its binding). Cells about twice as large moved 10 barriers by 0.05 eV on average (1.5% of their mean, but 45% of the smallest), and their binding energies by up to 7%, though the cases that depend most on the k-mesh weren't among them. In 4 cases VASP, on the same structures, differed by up to 0.02 eV in the barrier (at most 8%) and up to 0.13 eV in the binding energy (29% of that one).", "definitions": "A minimum counts if the guest has pulled none of the sheet's atoms from its place, or else only where no other was found. A landing is the lowest such one that an atom dropped from that side relaxed into, which can lie within the sheet, or at which the proposed paths stopped at over 0.5 Å from the middle on that side, if the way from there has the same top. A barrier is the path's top over that landing, so it leaves out the energy to get away again afterwards. The binding energy is the free atom's and the empty sheet's, less that of the deepest minimum that counts, which needn't lie on the path. A height is over the sheet's middle plane, as that lies about the atom. The solid metal is fcc Pd.", "empty_sheet": {"cell": "C72", "unstrained_lattice_constant_A": 2.455, "faces_are_alike": true, "widest_straight_channel_radius_to_the_nuclei_A": 1.42, "buckling_A": 0.02, "cell_moment_muB": {"r²SCAN+rVV10": 0.0, "HSE06+rVV10": 0.0, "rev-vdW-DF2": 0.0, "RPBE": 0.0}, "work_function_of_the_upper_face_eV": 4.26}, "free_atom_moment_muB": {"r²SCAN+rVV10": 0.0, "HSE06+rVV10": 0.0, "rev-vdW-DF2": 0.0, "RPBE": 0.0}, "energies": {"barrier_from_above_eV": {"r²SCAN+rVV10": 10.48, "HSE06+rVV10": 11.33, "rev-vdW-DF2": 9.86, "RPBE": 9.72}, "binding_energy_eV": {"r²SCAN+rVV10": 1.52, "HSE06+rVV10": 1.19, "rev-vdW-DF2": 1.3, "RPBE": 0.65}, "top_over_the_free_atom_eV": {"r²SCAN+rVV10": 8.96, "HSE06+rVV10": 10.14, "rev-vdW-DF2": 8.56, "RPBE": 9.07}, "deepest_minimum_over_the_solid_metal_eV": {"r²SCAN+rVV10": 2.92}, "top_over_the_solid_metal_eV": {"r²SCAN+rVV10": 13.4}}, "agreement": {"barrier_from_above": "The 4 functionals span 1.61 eV (15% of r²SCAN+rVV10's value), and agree on the sign.", "binding_energy": "The 4 functionals span 0.87 eV (57% of r²SCAN+rVV10's value), and agree on the sign.", "top_over_the_free_atom": "The 4 functionals span 1.58 eV (18% of r²SCAN+rVV10's value), and agree on the sign."}, "rates": {"about": "log₁₀ of the passages a second of an atom at the upper landing, by Arrhenius's law with an assumed, and not calculated, attempt frequency of 10¹³ per second. It leaves out getting away on the far side, and the atom's leaving by easier ways.", "at_100_C": {"r²SCAN+rVV10": -128.5, "HSE06+rVV10": -140.0, "rev-vdW-DF2": -120.2, "RPBE": -118.3, "spread_in_decades": 21.7}, "at_400_C": {"r²SCAN+rVV10": -65.5, "HSE06+rVV10": -71.8, "rev-vdW-DF2": -60.8, "RPBE": -59.8, "spread_in_decades": 12.1}}, "landing_from_above": {"height_A": 2.1, "nearest_neighbours_A": {"C": [2.16, 2.16]}, "guest_hirshfeld_moment_muB": 0.0, "guest_bader_charge_e": 0.19, "largest_move_of_a_sheet_atom_A": 0.16, "cell_moment_muB": {"r²SCAN+rVV10": 0.0, "HSE06+rVV10": 0.0, "rev-vdW-DF2": 0.0, "RPBE": 0.0}, "work_function_of_the_upper_face_eV": 3.92}, "top_of_the_path": {"height_A": 0.74, "nearest_neighbours_A": {"C": [1.9, 2.01, 2.05, 2.11]}, "guest_hirshfeld_moment_muB": 0.02, "guest_bader_charge_e": 0.44, "sheet_bonds_opened": ["C–C from 1.42 to 3.13 Å", "C–C from 1.42 to 3.46 Å"], "largest_move_of_a_sheet_atom_A": 2.38, "cell_moment_muB": {"r²SCAN+rVV10": 0.0, "HSE06+rVV10": 0.0, "rev-vdW-DF2": 0.0, "RPBE": 0.0}, "work_function_of_the_upper_face_eV": 4.51, "energy_of_bending_the_sheet_alone_eV": 13.75}, "path": {"about": "From above to below, in r²SCAN+rVV10, without the finer mesh. Energies count from the landing from above, and the images' include the smearing's entropy.", "steps": [{"minimum_eV": 0.0, "height_A": 2.1, "nearest_neighbours_A": {"C": [2.16, 2.16]}}, {"hop": "climbed", "top_eV": 10.49, "images_height_A": [2.1, 2.12, 1.63, 0.74, -0.7, -1.22, -1.54, -1.99, -2.1], "images_eV": [0.0, 0.66, 7.87, 10.5, 8.47, 8.07, 7.78, 0.54, 0.0], "images_cell_moment_muB": [0, 0, 0, 0, 0, 0, 0, 0, 0]}, {"minimum_eV": 0.0, "height_A": -2.1, "nearest_neighbours_A": {"C": [2.16, 2.16]}}], "higher_paths_tops_eV": [11.01]}, "structures": {"about": "Cartesian positions in Å, from r²SCAN+rVV10, of the guest and of 24 of the sheet's atoms about its way.", "cell": [[14.728, 0.0, 0.0], [-7.364, 12.755, 0.0], [0.0, 0.0, 14.0]], "empty": ["C 0.00 1.42 0.00", "C 1.23 0.71 0.01", "C 0.00 2.83 0.00", "C 2.45 -2.83 0.00", "C 1.23 -0.71 0.01", "C 2.45 -1.42 0.01", "C 2.45 1.42 0.01", "C 3.68 0.71 0.01", "C 3.68 -0.71 0.01", "C -3.68 -3.54 0.00", "C -3.68 0.71 0.00", "C -1.23 -4.96 0.00", "C -2.45 -2.83 0.00", "C -1.23 -3.54 0.00", "C -3.68 -0.71 0.00", "C -2.45 -1.42 0.00", "C -2.45 1.42 0.00", "C -1.23 0.71 0.00", "C -2.45 2.83 -0.01", "C 1.23 -4.96 0.00", "C 0.00 -2.83 0.01", "C 1.23 -3.54 0.00", "C -1.23 -0.71 0.00", "C 0.00 -1.42 0.01"], "landing_from_above": ["Pd -0.61 -1.06 2.20", "C 0.00 1.42 0.03", "C 1.23 0.71 0.03", "C 0.00 2.84 -0.01", "C 2.46 -2.84 0.04", "C 1.24 -0.70 0.08", "C 2.46 -1.42 0.04", "C 2.46 1.42 -0.01", "C 3.68 0.71 -0.01", "C 3.69 -0.71 0.01", "C -3.68 -3.55 -0.01", "C -3.68 0.71 0.04", "C -1.23 -4.96 -0.01", "C -2.46 -2.84 0.03", "C -1.23 -3.55 0.03", "C -3.69 -0.71 0.04", "C -2.47 -1.42 0.08", "C -2.46 1.42 0.04", "C -1.23 0.72 0.08", "C -2.46 2.84 0.01", "C 1.23 -4.96 0.01", "C 0.00 -2.85 0.08", "C 1.23 -3.55 0.04", "C -1.24 -0.70 0.16", "C 0.01 -1.42 0.16"], "top_of_the_path": ["Pd -0.77 -1.84 1.23", "C 0.07 1.57 0.60", "C 1.29 0.84 0.60", "C 0.01 2.88 0.10", "C 2.37 -2.81 0.34", "C 1.39 -0.50 1.15", "C 2.44 -1.39 0.65", "C 2.48 1.45 0.14", "C 3.69 0.71 0.17", "C 3.67 -0.71 0.34", "C -3.75 -3.61 -0.53", "C -3.62 0.65 0.42", "C -1.26 -5.07 -0.65", "C -2.53 -2.95 -0.41", "C -1.30 -3.69 -0.53", "C -3.61 -0.81 0.20", "C -2.47 -1.63 0.10", "C -2.44 1.45 0.64", "C -1.15 1.02 1.16", "C -2.46 2.83 0.28", "C 1.18 -4.99 -0.20", "C -0.14 -3.03 -0.13", "C 1.14 -3.57 0.02", "C -0.76 0.08 2.09", "C 0.40 -0.50 2.16"]}, "run_times": ["relaxation with r²SCAN+rVV10 in our DFT code (2 atoms): 4 s on 8 vCPUs (AMD EPYC).", "starting structures, relaxed by the learned potential PET-MAD-S 1.6 (72 atoms): 62 s on 4 vCPUs (AMD EPYC).", "r²SCAN+rVV10 relaxations in our DFT code, with searches for lower electronic states, 6 runs (72 to 73 atoms): 69 to 186 s each on 16 vCPUs (AMD EPYC, Intel Xeon).", "a search for resting places and paths, by the learned potential PET-MAD-S 1.6 (73 atoms): 595 s on 8 vCPUs (Intel Xeon).", "r²SCAN+rVV10 climbing elastic band in our DFT code, with a search for lower electronic states at its top, 3 runs (73 atoms): 588 to 3,507 s each on 16 vCPUs (AMD EPYC).", "single points in our DFT code, with searches for lower electronic states, by r²SCAN+rVV10, rev-vdW-DF2, RPBE, 4 runs (1 to 73 atoms): 144 to 685 s each on 16 vCPUs (AMD EPYC).", "HSE06+rVV10 single point in our DFT code, started from r²SCAN+rVV10's, with searches for lower electronic states, 3 runs (1 to 73 atoms): 21 to 38 s each on one H200.", "single points in our DFT code, with searches for lower electronic states, by r²SCAN+rVV10 (72 atoms): 138 s on 16 vCPUs (AMD EPYC).", "HSE06+rVV10 single point in our DFT code, started from r²SCAN+rVV10's, with searches for lower electronic states (72 atoms): 30 s on one H100.", "r²SCAN+rVV10 relaxation of the solid metal in our DFT code (1 atoms): 17 s on 8 vCPUs (AMD EPYC)."]}